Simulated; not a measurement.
{"formula": "MnPd8Au2", "space_group": "C2/m", "property": "relaxed structure and formation energy", "method": {"name": "r²SCAN", "program": "dft", "known_error": "On magnetic metals in our tests, it missed measured formation enthalpies by 0.08 eV per atom and volumes by 2% on average. Its competing phases and elements may have used any of our builds. Put on one zero, their energies agreed within 0.13 meV per atom in nine of ten, but about one magnetic run in fifty ended in another state."}, "notes": ["A learned potential took the relaxation's first steps, and DFT finished it. No distortion of lower symmetry was looked for, except any that an order of spins or orbitals brings, so the crystal may be unstable against one.", "The values with spin–orbit coupling rest on a further run, with no atom moved and the spins started along c. All the others leave it out.", "The hull is built from a list of measured and predicted phases of these elements, in the same method. Most of those were relaxed by a learned potential and then loosely by DFT, which in a few left the potential's cell as it was.", "In our tests the cohesive energies of 22 transition metals missed by 0.4 eV per atom on average, and a compound carries its elements' errors in proportion.", "The states at the Fermi level are averaged over about 0.1 eV.", "A label such as Pd1 counts that element's sites, in the structure's order.", "The formation energy is relative to antiferromagnetic δ-Mn (lower in r²SCAN than its usual form), fcc Pd (ferromagnetic in r²SCAN, unlike the real metal; the moments lower that metal by about 10 meV per Pd atom) and fcc Au.", "Our list of phases has no other structure of this formula, so none was compared.", "r²SCAN can give a metal moments that are too large, or that the real one lacks, and can choose the wrong order."], "structure": {"cell": {"a": 14.225, "b": 3.946, "c": 6.256, "beta": 105.55}, "sites": [["Mn", "2a", 0, 0, 0], ["Pd", "4i", 0.0882, 0, 0.4464], ["Pd", "4i", 0.1787, 0, 0.9097], ["Pd", "4i", 0.3675, 0, 0.8262], ["Pd", "4i", 0.4563, 0, 0.2714], ["Au", "4i", 0.2745, 0, 0.3612]], "relaxed_in": "r²SCAN", "before_relaxation": {"source": "a guess, made by putting other elements into another crystal's structure, and relaxing or resizing it with learned potentials", "space_group": "C2/m", "cell": {"a": 14.282, "b": 3.921, "c": 6.295, "beta": 105.68}, "sites": [["Mn", "2a", 0, 0, 0], ["Pd", "4i", 0.0876, 0, 0.4462], ["Pd", "4i", 0.1793, 0, 0.91], ["Pd", "4i", 0.3674, 0, 0.8257], ["Pd", "4i", 0.456, 0, 0.2711], ["Au", "4i", 0.2746, 0, 0.3616]]}}, "values": {"formation_energy_eV_per_atom": -0.182, "energy_above_hull_meV_per_atom": 2, "cohesive_energy_eV_per_atom": 4.08, "band_gap_eV": 0.0, "states_at_fermi_level_per_eV_per_atom": 0.79, "unenhanced_sommerfeld_coefficient_mJ_per_K2_per_mol_of_atoms": 1.86, "density_g_per_cm3": 12.76, "volume_Å3_per_atom": 15.38, "magnetic_order": "ferromagnetic", "kind_of_order_is_decided_in_this_method": true, "net_moment_μB_per_formula_unit": 6.29, "formation_energy_with_spin_orbit_eV_per_atom": -0.185, "band_gap_with_spin_orbit_eV": 0.0, "states_at_fermi_level_with_spin_orbit_per_eV_per_atom": 0.86, "dimensions_of_bonding": 3, "is_polar": false, "nearest_neighbours_Å": {"Pd–Pd": 2.73, "Mn–Pd": 2.74, "Pd–Au": 2.79}, "neighbours": {"Mn": "12 Pd (6 at 2.74, 2 at 2.75 and 4 at 2.78 Å) [cuboctahedron]", "Pd1": "1 Mn at 2.74 Å, 8 Pd at 2.74 to 2.84 Å and 3 Au (2 at 2.81 and 1 at 2.84 Å) [cuboctahedron]", "Pd2": "1 Mn at 2.75 Å, 8 Pd at 2.76 to 2.87 Å and 3 Au at 2.79 Å [cuboctahedron]", "Pd3": "7 Pd at 2.73 to 2.87 Å, 2 Mn at 2.74 Å and 3 Au (2 at 2.84 and 1 at 2.85 Å) [cuboctahedron]", "Pd4": "9 Pd at 2.73 to 2.83 Å, 2 Mn at 2.78 Å and 1 Au at 2.79 Å [cuboctahedron]", "Au": "10 Pd at 2.79 to 2.85 Å and 2 Au at 2.84 Å [cuboctahedron]"}, "shortest_distances_of_other_pairs_Å": {"Mn–Mn": 3.95, "Mn–Au": 3.95}, "lowest_mixture_of_other_formulas": [{"formula": "MnPd7", "space_group": "Fm-3m", "share_of_atoms": 0.545, "formation_energy_eV_per_atom": -0.198, "structure_is_from": "OQMD"}, {"formula": "PdAu", "space_group": "I4_1/amd", "share_of_atoms": 0.273, "formation_energy_eV_per_atom": -0.111, "structure_is_from": "our own calculations"}, {"formula": "MnPd5Au2", "space_group": "Pbam", "share_of_atoms": 0.182, "formation_energy_eV_per_atom": -0.249, "structure_is_by_analogy": true}], "energy_above_that_mixture_meV_per_atom": 2}, "notes_on_the_results": {"notes": ["The relaxed crystal is itself among the listed phases, one built by analogy with a form of FePd₈Au₂."]}, "run_times": {"relaxation_and_ground_state": ["The learned potential PET-OMat, first guess at the structure, which DFT may not use (11 atoms): 10 s on 4 vCPUs (AMD EPYC).", "r²SCAN single point (11 atoms, 72 k-points, spin-polarised): 28 s on 4 vCPUs (AMD EPYC).", "r²SCAN single point, 14 runs (spin-polarised): from 13 s (11 atoms, 288 k-points, light settings) to 75 s (44 atoms, 90 k-points, light settings) on 16 vCPUs, summing to 7.5 min.", "r²SCAN relaxation, 2 runs (spin-polarised, 5 steps): 21 s (11 atoms, 225 k-points) and 39 s (22 atoms, 120 k-points) on 16 vCPUs (AMD EPYC).", "r²SCAN single point with band energies (11 atoms, 588 k-points, bands at 383 k-points, spin-polarised): 64 s on 16 vCPUs (AMD EPYC).", "r²SCAN single point with density of states (11 atoms, 135 k-points, 1,080-point k-mesh for the density of states, spin-polarised): 16 s on 16 vCPUs (AMD EPYC).", "r²SCAN+SOC single point with density of states (11 atoms, 135 k-points, 1,080-point k-mesh for the density of states): 71 s on 16 vCPUs (AMD EPYC).", "Together these used 3.0 vCPU-hours."]}}